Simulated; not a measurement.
{"formula": "TiCoNi2", "space_group": "I4/mmm", "property": "Bader charges", "method": {"name": "r²SCAN, with Bader's analysis of the density", "program": "our DFT code", "known_error": "In our tests on over 100 crystals, our DFT code's and VASP's mean charges of an element differed by 0.01 e in the median, and by about 0.3 e at most, in perchlorates, where our DFT code's match a calculation with all the electrons."}, "notes": ["A Bader charge is not an oxidation state: in a salt it's usually smaller, and in an alloy it also counts how the atoms share the space.", "Our own script averages the atoms' charges, and gives any maximum of the density on a bond between two like atoms of a non-metal or metalloid to those atoms.", "Electrons between the atoms, as in an electride, count as an atom's unless the density has a maximum there.", "The remaining notes are on the crystal's structure and ground state.", "r²SCAN puts the magnetic metals Cr, Fe and Co too low in energy beside many of their compounds, so one that has been made can seem unstable, most of all where that element is among its competing phases.", "r²SCAN can give a metal moments that are too large, or that the real one lacks, and can choose the wrong order."], "caution": "The crystal's structure or ground state is in some doubt; see the notes after the results.", "values": {"mean_charges_e": {"Ti": 1.41, "Co": -0.32, "Ni": -0.54}, "mean_basin_volumes_Å3": {"Ti": 8.9, "Co": 12.2, "Ni": 12.6}}, "structure": {"cell": {"a": 3.543, "c": 7.376}, "sites": [["Ti", "2a", 0, 0, 0], ["Co", "2b", 0, 0, 0.5], ["Ni", "4d", 0, 0.5, 0.25]], "relaxed_in": "r²SCAN", "starting_structure": "a calculated one from the Alexandria database"}, "ground_state": {"method": "r²SCAN", "program": "our DFT code", "energy_above_hull_meV_per_atom": 57, "magnetic_order": "ferromagnetic"}, "notes_on_the_results": {"notes": ["The remaining notes are on the crystal's structure and ground state.", "Another structure of this formula, one from the Materials Project in space group Amm2, lies 25 meV per atom below the crystal."]}, "run_times": {"this_property": ["Our DFT code, r²SCAN single point with Bader charges (4 atoms, 4,800 k-points, spin-polarised): 2.6 min on 4 vCPUs (Intel Xeon)."]}}